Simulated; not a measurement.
{"formula": "Cs2LiGaF6", "space_group": "P-3m1", "property": "large polarons", "method": {"name": "r²SCAN, by Fröhlich's model and Feynman's solution of it, from the band masses, the Born charges and the vibrations at Γ", "program": "dft", "known_error": "In our tests on six simple semiconductors and halides, the electrons' coupling lay within 20% of the value that follows from measurements in five (listed by Devreese, arXiv:cond-mat/0004497) and was half of it in CuCl (whose measured phonon we took from memory), and holes, edges of d or f bands and compounds of Pb, Bi or Po weren't tested."}, "notes": ["Masses are in electron masses, at the polar phonons' energy from each band edge, and α is the Fröhlich coupling. The model leaves out short-range forces, which can trap a carrier whatever its α.", "The remaining notes are on the crystal's structure and ground state.", "The gap of a halide in r²SCAN is typically 25 to 35% too narrow, by our tests."], "caution": "Some of these results are doubtful; see the notes after them.", "structure": {"cell": {"a": 6.231, "c": 5.047}, "sites": [["Cs", "2d", "1/3", "2/3", 0.2276], ["Li", "1a", 0, 0, 0], ["Ga", "1b", 0, 0, 0.5], ["F", "6i", 0.1388, 0.8612, 0.731]], "relaxed_in": "r²SCAN", "starting_structure": "a measured one from the Crystallography Open Database"}, "values": {"electron_frohlich_coupling": 5.41, "electron_polaron_binding_meV": 171, "electron_polaron_mass_m_e": 2.6, "hole_frohlich_coupling": 33.7, "hole_polaron_binding_meV": null, "hole_polaron_mass_m_e": null, "mean_longitudinal_polar_phonon_meV": 29}, "ground_state": {"method": "r²SCAN", "program": "dft", "energy_above_hull_meV_per_atom": 0, "magnetic_order": "none"}, "notes_on_the_results": {"notes": ["ε∞ is 2.18 and ε₀ is 7.62, and 1/ε∞ − 1/ε₀, as a mean over directions, is 0.325. The longitudinal polar modes that screen most lie between 9 and 66 meV. One mean stands for them only roughly.", "Electrons, at Γ: the conductivity mass is 0.51, and α uses ⟨√m⟩² = 0.51. Summed over the polar modes, α is 5.41, and with a mean phonon of 29 meV the length √(ħ/2mω) is 16.0 Å. The polaron is bound by 171 meV, and its mass is 2.6.", "Holes, at Γ: the conductivity mass is 16, and α uses ⟨√m⟩² = 21. Summed over the polar modes, α is 33.69, and with a mean phonon of 30 meV the length √(ħ/2mω) is 2.5 Å. The polaron is bound by 3640 meV, and its mass is 1400000. With the band's anisotropy, the coupling is taken to add to the polaron's mass as α = 46.31 would in a round band. By direction and band, the masses run from about 6.5 to 53 or more, so one mass stands for them only roughly. The polaron's binding and mass count as no value, since so strongly coupled a carrier may well trap itself and hop, which a large polaron's model doesn't describe."]}, "run_times": {"this_property": ["r²SCAN DFPT Γ-point phonons, permittivity and Born charges with their ground state (10 atoms, 80 k-points, further k-points of its own for the field's response): 18 s on 16 vCPUs (AMD EPYC).", "r²SCAN single point with band energies (10 atoms, 80 k-points, bands at 56 k-points): 10 s on 4 vCPUs (AMD EPYC).", "Together these used 5.5 vCPU-minutes."]}}